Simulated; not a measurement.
{"formula": "CoRh3", "space_group": "Imm2", "property": "Bader charges", "method": {"name": "r²SCAN, with Bader's analysis of the density", "program": "our DFT code", "known_error": "In our tests on over 100 crystals, our DFT code's and VASP's mean charges of an element differed by 0.01 e in the median, and by about 0.3 e at most, in perchlorates, where our DFT code's match a calculation with all the electrons."}, "notes": ["A Bader charge is not an oxidation state: in a salt it's usually smaller, and in an alloy it also counts how the atoms share the space.", "Our own script averages the atoms' charges, and gives any maximum of the density on a bond between two like atoms of a non-metal or metalloid to those atoms.", "Electrons between the atoms, as in an electride, count as an atom's unless the density has a maximum there.", "The remaining notes are on the crystal's structure and ground state.", "r²SCAN puts the magnetic metals Cr, Fe and Co too low in energy beside many of their compounds, so one that has been made can seem unstable, most of all where that element is among its competing phases.", "r²SCAN can give a metal moments that are too large, or that the real one lacks, and can choose the wrong order."], "caution": "The crystal's structure or ground state is in some doubt; see the notes after the results.", "values": {"mean_charges_e": {"Co": 0.45, "Rh": -0.15}, "mean_basin_volumes_Å3": {"Co": 10.4, "Rh": 14.2}}, "structure": {"cell": {"a": 2.676, "b": 8.515, "c": 4.646}, "sites": [["Co", "2a", 0, 0, 0], ["Rh", "2b", 0, 0.5, 0.0044], ["Rh", "4d", 0, 0.2526, 0.6728]], "relaxed_in": "r²SCAN", "starting_structure": "a calculated one from the Alexandria database"}, "ground_state": {"method": "r²SCAN", "program": "our DFT code", "energy_above_hull_meV_per_atom": 28, "magnetic_order": "ferromagnetic"}, "notes_on_the_results": {"notes": ["The remaining notes are on the crystal's structure and ground state.", "Another structure of this formula, one built by analogy with a form of FeRh₃, in space group P6_3/mmc, lies 12 meV per atom below the crystal."]}, "run_times": {"this_property": ["Our DFT code, r²SCAN single point with Bader charges (4 atoms, 4,096 k-points, spin-polarised): 1.8 min on 16 vCPUs (Intel Xeon)."]}}